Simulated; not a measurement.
{"step": "SiH2Cl2* → SiHCl2* + H*", "covered_by": "Cl*, 10 in the cell, or 6.3 a nm²", "face": "PtSi(011)", "about": "Part of a network of reactions for the thermal atomic layer deposition of PtSi on itself. The slab was cut from the crystal at rev-vdW-DF2's lattice (a = 5.657, b = 3.626, c = 5.967 Å), and is 8.2 Å thick, with its lowest 50% of atoms held and Si outermost. In rev-vdW-DF2 it had the lowest surface energy of 37 endings of 9 low-index faces that aren't polar, each in its smallest cell, at chemical potentials midway between those of the film's equilibria with its two neighbouring solids. In rev-vdW-DF2's tests of this slab with Cl, CO and an adatom, a finer k-mesh than the energies' moved an energy of adsorption by up to 0.02 eV (1.4%), and more held layers by 0.11 eV (9.7%), where the percentages are of those energies' mean size.", "method": "Plane-wave PAW DFT in our DFT code. rev-vdW-DF2 made the structures and vibrations, from starts that learned potentials proposed, and r²SCAN+rVV10, optB88-vdW and RPBE are single points on those structures. optB88-vdW is close kin to rev-vdW-DF2, so their agreement shows little. RPBE has no dispersion, so it binds large fragments too weakly, to the slab and to each other. A star marks what is adsorbed. Energies are electronic, with no zero-point energy unless they say so. PET-MAD ran with D3 dispersion. The slab is Pt48Si48, with its lowest 48 atoms held, in a cell of 1.58 nm² by 27.5 Å, with a dipole correction. Its k-mesh is 2×2 shifted for structures and 2×2 shifted for energies, which are extrapolated from a Gaussian smearing of 0.2 eV. Each energy had a search for lower electronic states. rev-vdW-DF2's also tested for a magnet, and the other methods have spin only where it found one. In a bond or a structure the slab's atoms are marked (s) and the layer's (l), and z is from the slab's highest atom under the layer alone. Atoms count as bonded within 1.22 times the sum of their covalent radii plus 0.1 Å, and hollows of different stacking aren't told apart. Wavenumbers are with the slab held still, so by the reduced mass the stretch of a bond to one of its atoms is too low, by up to about half where that atom is much the lighter. The layer is held still too, so the stretch of a heavy atom's bond to one of its light atoms can be several times too low. The layer's copies are spectators, and whatever the equation names is added to them. Every structure has that same count, which stay whole on the slab but are arranged anew, and its energy is taken against the layer alone, as its own search arranged it, which needn't be the lowest way. What is added can squeeze the spectators into the rest of a small cell, which can cost more than on a wide face at this coverage. Only a metal atom that is added, bare or in a complex, may bond to spectators, and not if one of its ligands is their like. Any other bond to one counts as another species, and so as another step. Whether such a layer would form, or last at a process's temperature, isn't tested here. Each reactant and product is at its lowest found, in a cell of its own with the whole layer. But SiH2Cl2* was sought by landing the free molecule, so a lower form may lie behind a barrier. A path may pass through such a form, and the values still count from the given one.", "the_layer_alone_in_rev-vdW-DF2": {"copies_by_their_bonds": {"Cl to 1 Si": 8, "Cl to 1 Pt and 1 Si": 2}}, "search": "The learned potential PET-MAD began 18 scans and 40 guesses with the bonds half made, tried tops in 112 further arrangements of the spectators, and refined the lowest. DFT tried 3 of its lowest paths, and a lower one may exist. Moves between sites, of the spectators too, are taken to be faster than the step.", "known_errors": ["Against 15 barriers of small molecules on Ru, Rh, Ir and NiAl, derived from measurements (three are those of functionals that match molecular beams, one of them RPBE), the mean absolute error was 0.41 eV (46% of the mean size) in rev-vdW-DF2, 0.50 (55%) in r²SCAN+rVV10, 0.35 (39%) in optB88-vdW and 0.16 (18%) in RPBE. On average rev-vdW-DF2 put the 7 from the gas 0.56 eV (77%) too low, the 5 splittings on the surface 0.29 eV (31%) too low and the 3 recombinations 0.28 eV (22%) too high. In rev-vdW-DF2, 29 differences between them of over 0.2 eV (0.87 on average) were 58% off, and 86% had the right sign. So rev-vdW-DF2 missed our pass mark (0.2 eV and 25%, with differences under 50% off and 85% right in sign). RPBE met it. Trends between faces are barely tested. No measured case had a halogen, a precursor or a large ligand, or was on Mo or a silicide.", "That check is of clean faces. Among spectators only two values were checked, water's binding among O on Ru and CO's barrier to burning among O on Rh (with 0.44 of a layer, against the measured 0.5), and the mean absolute error was 0.18 eV (20% of the mean size) in rev-vdW-DF2, 0.33 (37%) in r²SCAN+rVV10, 0.18 (21%) in optB88-vdW and 0.27 (30%) in RPBE. These are too few for a pass.", "A lower arrangement may exist. A fragment that is no step's reactant has seldom had such a start.", "Of 161 random states and tops on covered faces, a search twice as long from another seed found one lower by over 0.1 eV for 29 (18%), by 1.12 eV at most, and only a higher one for 25. It found one for 1 of the 2 that had none.", "In 14 random cases with no spin in the narrower cells, VASP's r²SCAN+rVV10 gave the saddles' heights over their two ends within 0.008 eV of this program's on average (1.0% of their mean size), and 0.04 eV at worst."], "outcome": "The top is a saddle that was converged on DFT's forces, with a negative curvature along its mode. DFT relaxations from its two sides gave the structures before and after it. Those could stop at 0.05 eV/Å, so either may be a shelf and no true minimum.", "top_above_the_reactants_eV": {"covered": {"rev-vdW-DF2": 0.95, "r²SCAN+rVV10": 0.97, "optB88-vdW": 1.04, "RPBE": 1.79, "range": "0.84 eV, 71% of their mean size (0.09 eV without RPBE)"}, "clean": {"rev-vdW-DF2": 0.33, "r²SCAN+rVV10": 0.31, "optB88-vdW": 0.4, "RPBE": 0.34}}, "top_above_the_free_molecule_eV": {"covered": {"rev-vdW-DF2": 0.67, "r²SCAN+rVV10": 0.66, "optB88-vdW": 0.62, "RPBE": 2.01, "range": "1.39 eV, 140% of their mean size (0.05 eV without RPBE)", "signs": "agree"}, "clean": {"rev-vdW-DF2": -0.03, "r²SCAN+rVV10": -0.1, "optB88-vdW": -0.06, "RPBE": 0.56}}, "top_above_the_products_eV": {"covered": {"rev-vdW-DF2": 0.85, "r²SCAN+rVV10": 0.95, "optB88-vdW": 0.84, "RPBE": 0.63, "range": "0.32 eV, 39% of their mean size (0.11 eV without RPBE)"}, "clean": {"rev-vdW-DF2": 1.65, "r²SCAN+rVV10": 1.91, "optB88-vdW": 1.65, "RPBE": 1.65}}, "reaction_energy_eV": {"covered": {"rev-vdW-DF2": 0.1, "r²SCAN+rVV10": 0.01, "optB88-vdW": 0.2, "RPBE": 1.16, "range": "1.15 eV, 313% of their mean size (0.19 eV without RPBE)", "signs": "too near zero to tell"}, "clean": {"rev-vdW-DF2": -1.32, "r²SCAN+rVV10": -1.6, "optB88-vdW": -1.26, "RPBE": -1.31}}, "rise_of_the_top_from_the_clean_face_eV": {"rev-vdW-DF2": 0.7, "r²SCAN+rVV10": 0.76, "optB88-vdW": 0.69, "RPBE": 1.45, "range": "0.76 eV, 84% of their mean size (0.07 eV without RPBE)", "signs": "agree"}, "rates": {"about": "By transition-state theory, at kT/h over the highest in free energy of the top and the two sides, with no tunnelling, diffusion or count of equivalent paths. Where two fragments meet, a constant is per site, and is to be multiplied by both coverages. The adsorbate's atoms vibrate harmonically on a rigid slab, with imaginary modes and those under 50 cm⁻¹ raised to that, which understates the entropy of what is loosely bound. They leave out the layer's own vibrations and the entropy of its arrangements.", "°C": [200, 300, 400], "forward": {"rev-vdW-DF2_zero_point_change_to_the_top_eV": -0.04, "rev-vdW-DF2_prefactor_over_the_top_at_300_°C_per_s": "1.7e+11", "log10_rate_constant_per_s": {"rev-vdW-DF2": [1.6, 3.3, 4.4], "r²SCAN+rVV10": [1.3, 3.1, 4.3], "optB88-vdW": [0.6, 2.5, 3.8], "RPBE": [-7.3, -4.1, -1.8], "range": [8.9, 7.4, 6.2], "range_without_RPBE": [1.0, 0.8, 0.6]}}, "backward": {"rev-vdW-DF2_zero_point_change_to_the_top_eV": -0.03, "rev-vdW-DF2_prefactor_over_the_top_at_300_°C_per_s": "5.5e+12", "log10_rate_constant_per_s": {"rev-vdW-DF2": [4.0, 5.5, 6.6], "r²SCAN+rVV10": [2.9, 4.6, 5.8], "optB88-vdW": [4.1, 5.6, 6.7], "RPBE": [6.3, 7.5, 8.3], "range": [3.4, 2.9, 2.5], "range_without_RPBE": [1.2, 1.0, 0.9]}}, "from_the_gas": {"about": "Of an ideal gas that is trapped at every collision, and then either leaves or takes this step, on 15 sites a nm². It assumes a free way to where the path begins, which may be a ready hole in the layer, so the real chance may be orders of magnitude lower.", "collisions_per_site_and_s_at_10_Pa": [8000.0, 7300.0, 6700.0], "log10_chance_per_collision_if_the_way_in_is_free": {"rev-vdW-DF2": [-12.0, -10.7, -9.7], "r²SCAN+rVV10": [-12.0, -10.6, -9.6], "optB88-vdW": [-11.6, -10.3, -9.3], "RPBE": [-26.3, -22.5, -19.7], "range": [14.7, 12.2, 10.4], "range_without_RPBE": [0.4, 0.4, 0.4]}}}, "in_rev-vdW-DF2": {"apart": {"SiH2Cl2*": "it lies clear of the slab", "SiHCl2*": "Si to 1 Pt", "H*": "H to 1 Pt"}, "along_the_path": {"before": {"eV_against_the_top_on_the_structures_mesh": -0.96, "parting_Si2–H3_Å": 1.48, "bonded": "it lies clear of the slab"}, "top": {"eV_against_the_top_on_the_structures_mesh": 0.0, "parting_Si2–H3_Å": 1.77, "bonded": "Si to 1 Pt; H to 1 Pt"}, "after": {"eV_against_the_top_on_the_structures_mesh": -0.21, "parting_Si2–H3_Å": 2.41, "bonded": "Si to 1 Pt; H to 2 Pt"}}, "at_the_top": {"bonds_to_the_slab_Å": {"Si2–Pt(s)": [2.68], "H3–Pt(s)": [1.68]}, "own_bonds_Å": {"Cl1–Si2": 2.04, "Si2–H3": 1.77, "Si2–H4": 1.47, "Si2–Cl5": 2.06}, "bader_charge_e": 0.16, "bader_charges_e": {"Cl1": -0.73, "Si2": 2.47, "H3": -0.27, "H4": -0.59, "Cl5": -0.72}, "work_function_eV": {"the_layer_alone": 5.53, "with_it": 5.43}, "wavenumbers_cm-1": "117i 62 88 95 132 162 218 407 488 559 624 792 811 1694 2281", "to_the_nearest_spectators_Å": ["Si2–Cl(l) 3.23", "Cl1–Cl(l) 3.25", "Cl1–Cl(l) 3.32"], "structure_Å": "Cl1 0.00 0.00 2.42; Si2 1.31 1.47 1.87; H3 0.69 2.08 0.33; H4 2.62 1.08 2.42; Cl5 0.76 3.27 2.71; Pt(s) 1.79 1.43 -0.76; Cl(l) 4.09 3.11 1.76; Cl(l) -1.63 -2.69 1.59; Cl(l) -2.37 2.19 1.62"}}, "notes": ["The two faces' tops are bound in unlike ways, so their difference includes a change of path.", "In RPBE the reactant lies above the free molecule at this structure, so barriers and rates from that state mean little there."], "notes_on_the_results": {"doubts": ["SiH2Cl2*, with the layer, moves an atom of the slab by about 0.79 Å, so it doesn't simply lie on the face as that was cut.", "H*, with the layer, moves an atom of the slab by about 0.88 Å, so it doesn't simply lie on the face as that was cut.", "The top, with the layer, moves an atom of the slab by about 0.8 Å, so it doesn't simply lie on the face as that was cut."]}, "run_times": ["a search for a fragment's layers with the learned potential PET-MAD (120 atoms): 2,849 s on 16 vCPUs (AMD EPYC).", "anneals by molecular dynamics, and relaxations with a learned potential, and not DFT (106 atoms): 111 s on one shared H100.", "relaxations with a learned potential, and not DFT (106 atoms): 1 s on one shared H100.", "rev-vdW-DF2 relaxation of a slab in our DFT code, 5 runs (106 atoms): 112 to 160 s each on 16 vCPUs (AMD EPYC).", "rev-vdW-DF2 single point on a slab in our DFT code, with a search for lower electronic states, 4 runs (106 to 111 atoms): 56 to 606 s each on 16 vCPUs (AMD EPYC, Intel Xeon).", "a search for a fragment's poses with the learned potential PET-MAD (101 atoms): 426 s on 16 vCPUs (Intel Xeon).", "a search for a step's saddles with the learned potential PET-MAD, 2 runs (101 to 111 atoms): 1,061 to 1,879 s each on 16 vCPUs (AMD EPYC, Intel Xeon).", "a search for a fragment's poses among spectators with the learned potential PET-MAD (111 atoms): 530 s on 16 vCPUs (AMD EPYC).", "rev-vdW-DF2 search for a saddle and its ends in our DFT code, with the learned potential PET-MAD choosing the steps (111 atoms): 972 s on 16 vCPUs (AMD EPYC).", "r²SCAN+rVV10 single point on a slab in our DFT code, with a search for lower electronic states, 2 runs (106 to 111 atoms): 271 to 284 s each on 16 vCPUs (AMD EPYC, Intel Xeon).", "optB88-vdW single point on a slab in our DFT code, with a search for lower electronic states, 2 runs (106 to 111 atoms): 47 to 74 s each on 16 vCPUs (AMD EPYC).", "RPBE single point on a slab in our DFT code, with a search for lower electronic states, 2 runs (106 to 111 atoms): 34 to 40 s each on 16 vCPUs (AMD EPYC).", "rev-vdW-DF2 force constants of an adsorbate by finite differences in our DFT code (111 atoms): 610 s on 16 vCPUs (AMD EPYC)."]}